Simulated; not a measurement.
{"formula": "CaZn3O4", "space_group": "Amm2", "property": "electronic permittivity and Born charges", "method": {"name": "HSE06 perturbation theory, with the ions held, on the structure from r²SCAN", "program": "dft", "known_error": "In our tests of HSE06 on 19 crystals without moments, the electronic permittivity was typically 2% from the measured one, and at worst 35% too low."}, "notes": ["The indices and the reflectance, at normal incidence, hold well below the gap and above the vibrations, and the polarisability is by Clausius and Mossotti's relation. A single permittivity is a mean over directions, and the single index and the reflectance follow from the mean electronic permittivity. The principal indices are listed lowest first, and the birefringence is their spread.", "Tensors have x along a and y in the plane of a and b, and a Born tensor is that of the atom at its site's listed position, with a row for each direction of the field. An element's sites are numbered in the structure's order.", "The remaining notes are on the crystal's structure and ground state.", "The gap of an oxide of Zn, Cd, In or tetravalent Sn in r²SCAN is often half the real one."], "caution": "Some of these results are doubtful; see the notes after them.", "structure": {"cell": {"a": 3.318, "b": 7.494, "c": 8.043}, "sites": [["Ca", "2a", 0, 0, 0], ["Zn", "2a", 0, 0, 0.3939], ["Zn", "4e", 0.5, 0.202, 0.6757], ["O", "2b", 0.5, 0, 0.2429], ["O", "2b", 0.5, 0, 0.8198], ["O", "4d", 0, 0.2042, 0.5461]], "relaxed_in": "r²SCAN", "starting_structure": "a calculated one from the Alexandria database"}, "values": {"electronic_permittivity": 3.73, "refractive_index": 1.93, "principal_refractive_indices": [1.903, 1.934, 1.954], "birefringence": 0.051, "reflectance_below_the_gap": 0.101, "electronic_polarisability_Å3_per_formula_unit": 11.4, "electronic_permittivity_tensor": [[3.74, 0, 0], [0, 3.82, 0], [0, 0, 3.62]], "born_charges_e": [{"site": "Ca", "mean": 2.34, "tensor": [[2.32, 0, 0], [0, 2.28, 0], [0, 0, 2.4]]}, {"site": "Zn1", "mean": 2.11, "tensor": [[2.11, 0, 0], [0, 1.98, 0], [0, 0, 2.24]]}, {"site": "Zn2", "mean": 2.08, "tensor": [[2.18, 0, 0], [0, 2.28, -0.13], [0, -0.08, 1.77]]}, {"site": "O1", "mean": -2.34, "tensor": [[-2.44, 0, 0], [0, -2.45, 0], [0, 0, -2.14]]}, {"site": "O2", "mean": -2.05, "tensor": [[-1.91, 0, 0], [0, -2.04, 0], [0, 0, -2.2]]}, {"site": "O3", "mean": -2.11, "tensor": [[-2.23, 0, 0], [0, -2.17, -0.27], [0, -0.21, -1.93]]}]}, "ground_state": {"method": "r²SCAN", "program": "dft", "energy_above_hull_meV_per_atom": 97, "magnetic_order": "none"}, "notes_on_the_results": {"notes": ["The structure's stability wasn't tested in HSE06. In r²SCAN a vibration at Γ is imaginary, at 49i cm⁻¹."]}, "run_times": {"this_property": ["HSE06 single point (8 atoms, 48 k-points): 12 s on 16 vCPUs (Intel Xeon).", "HSE06 DFPT permittivity and Born charges with their ground state (8 atoms, 48 k-points, further k-points of its own for the field's response): 73 s on 16 vCPUs (Intel Xeon).", "Together these used 23 vCPU-minutes."]}}